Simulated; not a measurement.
{"formula": "BaMgAsF", "space_group": "P4/nmm", "property": "phonon spectrum", "method": {"name": "harmonic phonons by finite displacements in r²SCAN", "program": "The DFT code for the forces and phonopy 4.13 for the interpolation, with our own scripts for the force constants and sums", "known_error": "In our tests of r²SCAN on insulators without moments, the highest optical frequency at Γ, without any longitudinal shift, was typically 1.3% from the measured one (91 crystals) and the entropy at 298 K 1.2% (62), with nine in ten within about 6 and 4%, but one soft polar mode was 30% too low."}, "notes": ["The force constants are from frozen waves at 8 distinct wavevectors, on a superlattice that is at least 12 Å across.", "The LO–TO splitting is from Born charges and ε∞ found by perturbation theory with r²SCAN.", "The optical frequencies at Γ are without the shift of the longitudinal modes.", "The sums over the modes are given whether or not the crystal survives to each temperature, and leave out anharmonicity and thermal expansion.", "An instability between the calculated wavevectors could be missed, as could a weak one to a uniform strain.", "The Debye temperature is that of a Debye spectrum with the same mean frequency, and can lie far from the usual one, which rests on the sound waves.", "The dispersion's lines are in the reciprocal axes of the conventional cell, and run from Γ up to the wave that doubles the primitive cell. A point with * is interpolated, which is least sure for the lowest branches, and can make a real mode imaginary. At ζ = 0 the longitudinal modes have their shift for that direction.", "The remaining notes are on the crystal's structure and ground state.", "The gap in r²SCAN is typically 20 to 30% too narrow, by our tests."], "values": {"has_imaginary_modes": false, "highest_frequency_cm-1": 348, "optical_frequencies_at_gamma_cm-1": [66, 66, 82, 82, 86, 123, 135, 135, 165, 200, 200, 202, 215, 232, 232, 243, 243, 243, 298, 298, 322], "highest_longitudinal_frequency_at_gamma_cm-1": 331, "frequencies_at_zone_boundary_cm-1": {"Z": [39, 39, 45, 45, 61, 65, 86, 86, 135, 135, 142, 162, 200, 200, 201, 215, 232, 232, 243, 243, 298, 298, 318, 330], "X": [66, 66, 67, 67, 101, 101, 110, 110, 125, 125, 165, 165, 211, 211, 222, 222, 237, 237, 250, 250, 267, 267, 296, 296], "R": [66, 66, 67, 67, 97, 97, 110, 110, 128, 128, 165, 165, 211, 211, 222, 222, 237, 237, 251, 251, 267, 267, 297, 297], "M": [79, 79, 85, 85, 118, 118, 130, 130, 136, 136, 167, 167, 185, 185, 192, 192, 204, 204, 231, 231, 275, 275, 348, 348], "A": [81, 81, 87, 87, 116, 116, 131, 131, 134, 134, 167, 167, 185, 185, 192, 192, 205, 205, 231, 231, 277, 277, 345, 345]}, "dispersion_cm-1": {"(ζ, 0, 0)": {"ζ = 0": [0, 0, 0, 66, 75, 82, 82, 86, 123, 135, 135, 165, 200, 202, 212, 215, 232, 243, 243, 243, 291, 298, 298, 322], "ζ = 1/8*": [24, 25, 41, 70, 79, 80, 81, 94, 124, 134, 141, 162, 202, 202, 215, 219, 234, 234, 241, 248, 290, 291, 296, 319], "ζ = 1/4*": [43, 49, 66, 78, 79, 81, 92, 109, 125, 130, 153, 160, 203, 206, 217, 225, 231, 237, 241, 252, 271, 290, 290, 313], "ζ = 3/8*": [57, 63, 70, 73, 86, 96, 106, 121, 122, 124, 162, 164, 206, 213, 217, 225, 230, 242, 251, 253, 254, 280, 291, 305], "ζ = 1/2": [66, 66, 67, 67, 101, 101, 110, 110, 125, 125, 165, 165, 211, 211, 222, 222, 237, 237, 250, 250, 267, 267, 296, 296]}, "(ζ, ζ, 0)": {"ζ = 0": [0, 0, 0, 66, 75, 82, 82, 86, 123, 135, 135, 165, 200, 202, 212, 215, 232, 243, 243, 243, 291, 298, 298, 322], "ζ = 1/8*": [34, 38, 51, 74, 77, 86, 91, 92, 124, 140, 141, 161, 198, 202, 213, 227, 230, 231, 236, 252, 285, 288, 297, 320], "ζ = 1/4": [59, 64, 72, 81, 93, 95, 109, 112, 130, 147, 151, 161, 193, 203, 207, 217, 222, 228, 250, 253, 256, 266, 314, 329], "ζ = 3/8*": [69, 78, 80, 90, 105, 111, 124, 128, 135, 143, 161, 164, 188, 196, 197, 204, 212, 214, 230, 236, 268, 274, 337, 341], "ζ = 1/2": [79, 79, 85, 85, 118, 118, 130, 130, 136, 136, 167, 167, 185, 185, 192, 192, 204, 204, 231, 231, 275, 275, 348, 348]}, "(0, 0, ζ)": {"ζ = 0": [0, 0, 0, 66, 66, 82, 82, 109, 123, 135, 135, 165, 200, 200, 202, 215, 232, 232, 243, 243, 298, 298, 318, 331], "ζ = 1/8*": [11, 11, 16, 64, 64, 83, 83, 102, 128, 135, 135, 165, 200, 200, 202, 215, 232, 232, 243, 243, 298, 298, 318, 331], "ζ = 1/4*": [22, 22, 32, 58, 58, 85, 85, 91, 135, 135, 135, 164, 200, 200, 201, 215, 232, 232, 243, 243, 298, 298, 318, 331], "ζ = 3/8*": [32, 32, 48, 51, 51, 78, 86, 86, 135, 135, 140, 163, 200, 200, 201, 215, 232, 232, 243, 243, 298, 298, 318, 330], "ζ = 1/2": [39, 39, 45, 45, 61, 65, 86, 86, 135, 135, 142, 162, 200, 200, 201, 215, 232, 232, 243, 243, 298, 298, 318, 330]}}, "density_of_states": {"bin_width_cm-1": 20, "percent_of_modes": [0, 1, 4, 10, 9, 6, 10, 3, 6, 4, 13, 10, 7, 5, 3, 3, 3, 1]}, "mean_frequency_cm-1": 175, "mean_frequency_by_element_cm-1": {"Ba": 93, "Mg": 247, "As": 140, "F": 220}, "debye_temperature_of_the_mean_frequency_K": 336, "widest_gap_cm-1": 18, "branch_groups": [{"branches": 12, "range_cm-1": [0, 167], "kinetic_energy_percent": {"Ba": 48, "As": 45}}, {"branches": 12, "range_cm-1": [185, 348], "kinetic_energy_percent": {"F": 48, "Mg": 45}}], "zero_point_energy_meV_per_atom": 32.6, "vibrational_free_energy_meV_per_atom": {"50 K": 32, "100 K": 28, "200 K": 9, "298 K": -20, "600 K": -153, "1000 K": -388}, "vibrational_entropy_J_per_K_mol_atoms": {"50 K": 3.6, "100 K": 11.2, "200 K": 24.2, "298 K": 33.2, "600 K": 50.0, "1000 K": 62.6}, "isochoric_heat_capacity_J_per_K_mol_atoms": {"50 K": 7.0, "100 K": 15.2, "200 K": 21.5, "298 K": 23.3, "600 K": 24.5, "1000 K": 24.8}, "isochoric_specific_heat_at_298_K_J_per_g_K": 0.364, "mean_on_site_force_constant_N_per_m": {"Ba": 84, "Mg": 94, "As": 99, "F": 56}, "rms_displacement_along_one_axis_at_298_K_Å": {"Ba": 0.1, "Mg": 0.097, "As": 0.092, "F": 0.114}, "rms_displacement_along_one_axis_at_0_K_Å": {"Ba": 0.039, "Mg": 0.057, "As": 0.043, "F": 0.066}, "rms_displacement_by_axis_at_298_K_Å": {"Ba": {"c": 0.104, "perpendicular to c": 0.098}, "Mg": {"c": 0.109, "perpendicular to c": 0.091}, "As": {"c": 0.099, "perpendicular to c": 0.089}, "F": {"c": 0.117, "perpendicular to c": 0.112}}}, "structure": {"origin_choice": 2, "cell": {"a": 4.397, "c": 9.608}, "sites": [["Ba", "2c", 0.25, 0.25, 0.346], ["Mg", "2a", 0.75, 0.25, 0], ["As", "2c", 0.25, 0.25, 0.8401], ["F", "2b", 0.75, 0.25, 0.5]], "relaxed_in": "r²SCAN", "starting_structure": "a calculated one, made by putting other elements into a structure from the Materials Project or the Crystallography Open Database and relaxing it with the learned potential PET-OMat"}, "ground_state": {"method": "r²SCAN", "program": "dft", "energy_above_hull_meV_per_atom": 0, "magnetic_order": "none"}, "notes_on_the_results": {"notes": ["The zone's boundary is listed only where a wave doubles the cell. The softest mode there has 88% of its kinetic energy on Ba and 11% on F, and moves the atoms mostly perpendicular to c."]}, "run_times": {"this_property": ["r²SCAN single point, 9 runs (8 atoms, 128 k-points): 12 to 24 s each on 4 vCPUs (AMD EPYC), summing to 3.3 min.", "r²SCAN single point, 24 runs: from 11 s (16 atoms, 64 k-points) to 29 s (32 atoms, 32 k-points) on 16 vCPUs (AMD EPYC), summing to 7.0 min.", "r²SCAN DFPT permittivity and Born charges with their ground state (8 atoms, 72 k-points, further k-points of its own for the field's response): 53 s on 4 vCPUs (AMD EPYC).", "phonopy, phonon spectrum and thermal properties from given force constants (8 atoms): 2 s on 4 vCPUs (AMD EPYC).", "phonopy, phonon density of states from given force constants (8 atoms): 2 s on 4 vCPUs (AMD EPYC).", "phonopy, phonon dispersion from given force constants (8 atoms): 2 s on 4 vCPUs (AMD EPYC).", "Together these used 2.1 vCPU-hours."]}}